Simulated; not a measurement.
{"fragment": "CH", "formula": "CH", "covered_by": "Cl*, 6 in the cell, or 4.8 a nm²", "face": "tetragonal WSi₂(112)", "about": "Part of a network of reactions for the thermal atomic layer deposition of WSi2 on itself. The slab was cut from the crystal at rev-vdW-DF2's lattice (a = 3.226, c = 7.858 Å), and is 8.4 Å thick, with its lowest 57% of atoms held and Si outermost. In rev-vdW-DF2 it had the lowest surface energy of 19 endings of 9 low-index faces that aren't polar, each in its smallest cell, at chemical potentials midway between those of the film's equilibria with its two neighbouring solids. In rev-vdW-DF2's tests of this slab with Cl, CO and an adatom, a finer k-mesh than the energies' moved an energy of adsorption by up to 0.005 eV (0.3%), a wider cell (where the site was the same) by 0.04 eV (2.4%), and more held layers by 0.09 eV (5.5%), where the percentages are of those energies' mean size. Its outer atoms shift off their symmetric places, in patterns that lie within 0.02 eV a cell of one another. The film is taken to be this form of the crystal, though it may grow in another, or be amorphous.", "method": "Plane-wave PAW DFT in our DFT code. rev-vdW-DF2 made the structures and vibrations, from starts that learned potentials proposed, and r²SCAN+rVV10, optB88-vdW and RPBE are single points on those structures. optB88-vdW is close kin to rev-vdW-DF2, so their agreement shows little. RPBE has no dispersion, so it binds large fragments too weakly, to the slab and to each other. A star marks what is adsorbed. Energies are electronic, with no zero-point energy unless they say so. PET-MAD ran with D3 dispersion. The slab is W24Si60, with its lowest 48 atoms held, in a cell of 1.24 nm² by 25 Å, with a dipole correction. Its k-mesh is 2×2 shifted for structures and 3×3 for energies, which are extrapolated from a Gaussian smearing of 0.2 eV. Each energy had a search for lower electronic states. rev-vdW-DF2's also tested for a magnet, and the other methods have spin only where it found one. In a bond or a structure the slab's atoms are marked (s) and the layer's (l), and z is from the slab's highest atom under the layer alone. Atoms count as bonded within 1.22 times the sum of their covalent radii plus 0.1 Å, and hollows of different stacking aren't told apart. Wavenumbers are with the slab held still, so by the reduced mass the stretch of a bond to one of its atoms is too low, by up to about half where that atom is much the lighter. The layer is held still too, so the stretch of a heavy atom's bond to one of its light atoms can be several times too low. The layer's copies are spectators, and whatever the equation names is added to them. Every structure has that same count, which stay whole on the slab but are arranged anew, and its energy is taken against the layer alone, as its own search arranged it, which needn't be the lowest way. What is added can squeeze the spectators into the rest of a small cell, which can cost more than on a wide face at this coverage. Only a metal atom that is added, bare or in a complex, may bond to spectators, and not if one of its ligands is their like. Any other bond to one counts as another species, and so as another step. Whether such a layer would form, or last at a process's temperature, isn't tested here.", "the_layer_alone_in_rev-vdW-DF2": {"copies_by_their_bonds": {"Cl to 1 Si": 6}}, "known_errors": ["Against 9 binding energies of H, O and small molecules on Ru, Rh and Ir, derived from measurements, the mean absolute error was 0.33 eV (29% of the mean size) in rev-vdW-DF2, 0.49 (43%) in r²SCAN+rVV10, 0.33 (29%) in optB88-vdW and 0.29 (25%) in RPBE. In rev-vdW-DF2, all of them were too strong. RPBE's error is mostly that of NH₃ and two alkanes, which it binds too weakly or not at all. In rev-vdW-DF2, 7 differences between them of over 0.2 eV (0.61 on average) were 25% off, and 100% had the right sign. So rev-vdW-DF2 missed our pass mark (0.2 eV and 25%, with differences under 50% off and 85% right in sign). Trends between faces are barely tested. No measured case had a halogen, a precursor or a large ligand, or was on Mo or a compound.", "That check is of clean faces. Among spectators only two values were checked, water's binding among O on Ru and CO's barrier to burning among O on Rh (with 0.44 of a layer, against the measured 0.5), and the mean absolute error was 0.18 eV (20% of the mean size) in rev-vdW-DF2, 0.33 (37%) in r²SCAN+rVV10, 0.18 (21%) in optB88-vdW and 0.27 (30%) in RPBE. These are too few for a pass.", "A lower arrangement may exist. A fragment that is no step's reactant has seldom had such a start.", "Of 161 random states and tops on covered faces, a search twice as long from another seed found one lower by over 0.1 eV for 29 (18%), by 1.12 eV at most, and only a higher one for 25. It found one for 1 of the 2 that had none.", "In 14 random cases with no spin in the narrower cells, VASP's r²SCAN+rVV10 gave the saddles' heights over their two ends within 0.008 eV of this program's on average (1.0% of their mean size), and 0.04 eV at worst."], "search": "The learned potential PET-MAD relaxed 62 starts, and then 32 changes to the lowest. Some were set aside, as it bonded to a spectator (10 starts); a spectator rose out of contact with the slab (6 starts). Another learned potential relaxed the lowest again. DFT relaxed 3 of the proposed structures.", "reaction": "CH4(g) → CH* + 1.5 H2(g)", "its_energy_eV": {"covered": {"rev-vdW-DF2": 0.83, "r²SCAN+rVV10": 0.92, "optB88-vdW": 0.77, "RPBE": 1.35, "range": "0.58 eV, 60% of their mean size (0.15 eV without RPBE)", "signs": "agree"}, "clean": {"rev-vdW-DF2": 0.76, "r²SCAN+rVV10": 0.81, "optB88-vdW": 0.75, "RPBE": 1.14}}, "rise_from_the_clean_face_eV": {"rev-vdW-DF2": 0.06, "r²SCAN+rVV10": 0.11, "optB88-vdW": 0.02, "RPBE": 0.21, "range": "0.19 eV, of values near zero (0.09 eV without RPBE)", "signs": "too near zero to tell"}, "in_rev-vdW-DF2": {"bonded": "C to 2 Si and 1 W", "bonded_on_the_clean_face": "C to 2 Si and 1 W", "bonds_to_the_slab_Å": {"C1–Si(s)": [1.81, 1.85], "C1–W(s)": [2.29]}, "own_bonds_Å": {"C1–H2": 1.1}, "bader_charge_e": -1.68, "bader_charges_e": {"C1": -1.78, "H2": 0.1}, "work_function_eV": {"the_layer_alone": 5.74, "with_it": 5.72}, "wavenumbers_cm-1": "357 554 708 739 906 3013", "to_the_nearest_spectators_Å": ["C1–Cl(l) 3.15", "H2–Cl(l) 3.18", "C1–Cl(l) 4.33"], "structure_Å": "C1 0.00 0.00 0.42; H2 -0.26 -0.37 1.42; W(s) -1.49 -0.07 -1.32; Si(s) 1.05 -1.06 -0.61; Si(s) 0.26 1.83 0.28; Cl(l) -0.17 2.62 2.17; Cl(l) -3.06 -1.69 2.10; Cl(l) 3.56 -1.81 2.09"}, "doubts": ["Some of these results are doubtful; see the notes after them."], "notes_on_the_results": {"doubts": ["CH* on the clean face moves distant atoms of the slab by up to 0.43 Å, so its energy may include a change of the face itself."]}, "run_times": ["a search for a fragment's layers with the learned potential PET-MAD (102 atoms): 2,910 s on 16 vCPUs (AMD EPYC).", "anneals by molecular dynamics, and relaxations with a learned potential, and not DFT (90 atoms): 103 s on one shared H100.", "relaxations with a learned potential, and not DFT, 2 runs (90 to 92 atoms): 1 s each on one shared H100.", "rev-vdW-DF2 relaxation of a slab in our DFT code, 6 runs (90 to 92 atoms): 51 to 166 s each on 16 vCPUs (AMD EPYC, Intel Xeon).", "rev-vdW-DF2 single point on a slab in our DFT code, with a search for lower electronic states, 3 runs (90 to 92 atoms): 26 to 446 s each on 16 vCPUs (AMD EPYC, Intel Xeon).", "a search for a fragment's poses with the learned potential PET-MAD (86 atoms): 126 s on 16 vCPUs (AMD EPYC).", "a search for a fragment's poses among spectators with the learned potential PET-MAD (92 atoms): 283 s on 16 vCPUs (AMD EPYC).", "r²SCAN+rVV10 single point on a slab in our DFT code, with a search for lower electronic states, 2 runs (90 to 92 atoms): 116 to 288 s each on 16 vCPUs (AMD EPYC, Intel Xeon).", "optB88-vdW single point on a slab in our DFT code, with a search for lower electronic states, 2 runs (90 to 92 atoms): 37 to 46 s each on 16 vCPUs (AMD EPYC).", "RPBE single point on a slab in our DFT code, with a search for lower electronic states, 2 runs (90 to 92 atoms): 36 to 110 s each on 16 vCPUs (AMD EPYC, Intel Xeon).", "rev-vdW-DF2 force constants of an adsorbate by finite differences in our DFT code (92 atoms): 519 s on 16 vCPUs (Intel Xeon)."]}